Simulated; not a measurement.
{"material": "amorphous Ta₈₇Nb₁₃ oxide", "family": "optical oxide films and glasses", "design": {"base": "Ta", "second": "Nb", "second_percent": 13, "third": null, "third_percent": 0, "fourth": null, "fourth_percent": 0}, "nominal_atomic_percent": {"Nb": 3.71, "O": 71.43, "Ta": 24.86}, "method": "One cell of this glass, which learned potentials quenched from the melt and DFT then relaxed. One cell's values scatter about the glass's. Springs kept the hot anions from pairing. So fast a quench leaves more disorder than a real glass has, and the composition may really crystallise or unmix. VASP then calculated the cells in r²SCAN+rVV10 at one k-point, without spin. A cell counts as relaxed if no force is over 0.15 eV/Å. A learned potential proposes how the ions follow a strain or a field, and directions in which it slides are pinned. That can leave one cell's modulus a fifth too high. The moduli are Voigt's averages, an upper bound. Neighbours are counted within 1.32 times the cation's usual distance to its three nearest anions, and their means are over the cations. The mean bond length averages each kind of bond's median. The formation energy is from the elements' crystals and molecules, whose runs had their own cutoff and k-meshes, with no correction. The electrons' responses are plain r²SCAN's. The spectrum is of independent electrons on a finer mesh, with the empty bands raised by HSE06's shift. Tauc's line is fitted where α is 30,000 to 200,000 per cm, and no gap is given where it ends well below the cells' lowest transitions. The index is at 633 nm, from ε∞ in a finite field, with that spectrum's dispersion.", "check_against_measurements": {"summary": "Against measurements on dense films and bulk glasses of oxides and oxynitrides, this method's mean error, and its root-mean-square error in a change, were: density 1% low and 5% (45 cases); Young's modulus 18% low and 21% (29 cases); index 1% high and 3% (34 cases); dielectric constant κ 3% low and 37% (76 cases); Tauc gap 13% low and 23% (31 cases, and 1 with no value). Over amorphous materials of all sorts, they were 1% high and 2% for 50 bond lengths, and 1% high and 13% for 53 coordination numbers. No formation energy or thermal conductivity was compared.", "properties": {"density": {"bar": "met", "least_change_taken_as_resolved": "12%"}, "Young's modulus": {"bar": "missed, with an error in a change of 21% (23% among films), against a bar of 11% and 64% for predicting no change", "least_change_taken_as_resolved": "26%"}, "refractive index": {"bar": "missed, with an error in a change of 4.1% among films, against a bar of 3.5% and 19% for predicting no change", "least_change_taken_as_resolved": "7%"}, "dielectric constant κ": {"bar": "missed, with an error in a change of 37% (45% among films), against a bar of 15% and 90% for predicting no change", "least_change_taken_as_resolved": "57%"}, "Tauc gap": {"bar": "missed, with an error in a change of 23%, against a bar of 9% and 39% for predicting no change", "least_change_taken_as_resolved": "26%"}, "mean bond length": {"bar": "missed, with an error in a change of 2.7% among films, against a bar of 2% and 22% for predicting no change", "least_change_taken_as_resolved": "4%"}, "mean coordination number": {"bar": "missed, with an error in a change of 13% (15% among films), against a bar of 10% and 69% for predicting no change", "least_change_taken_as_resolved": "17%"}}}, "atoms_in_the_cell": {"Nb": 3, "O": 70, "Ta": 25}, "density_g_per_cm3": 6.955, "youngs_modulus_gpa": 85.484, "mean_coordination": 5.571, "mean_bond_length_angstrom": 1.959, "formation_energy_ev_per_atom": -2.997, "static_dielectric_constant": 18.573, "refractive_index": 2.092, "tauc_gap_ev": 4.412, "bulk_modulus_gpa": 54.843, "shear_modulus_gpa": 34.463, "electronic_dielectric_constant": 4.188, "hse06_gap_between_levels_at_gamma_ev": 4.14, "failures": [], "structure_from_the_learned_potential": {"cubic_cell_side_angstrom": 11.32, "positions_angstrom": {"Nb": [[3.368, 11.127, 6.651], [3.083, 7.703, 0.825], [6.546, 10.25, 3.445]], "O": [[4.474, 1.703, 3.024], [3.996, 2.676, 8.72], [4.799, 7.127, 1.259], [2.049, 1.061, 1.704], [3.101, 10.207, 8.678], [2.392, 6.11, 0.224], [10.77, 9.407, 1.533], [0.105, 8.523, 4.235], [7.108, 2.966, 3.224], [6.722, 2.043, 8.209], [5.935, 10.772, 9.759], [0.915, 5.883, 9.209], [4.431, 4.184, 2.322], [7.892, 5.809, 10.148], [0.211, 7.56, 6.756], [9.261, 4.753, 2.282], [0.914, 10.162, 10.356], [10.722, 11.122, 5.235], [10.408, 1.42, 2.87], [9.051, 0.595, 9.564], [0.663, 3.667, 1.159], [1.661, 9.941, 6.339], [8.49, 6.443, 4.101], [8.147, 9.566, 2.563], [1.366, 4.992, 5.579], [9.685, 3.443, 4.514], [3.395, 0.268, 4.868], [7.593, 10.364, 0.115], [2.314, 9.524, 1.034], [0.12, 3.439, 9.739], [10.623, 9.979, 7.821], [7.525, 6.85, 6.991], [7.602, 10.755, 7.551], [6.935, 11.292, 4.842], [3.578, 3.414, 5.061], [6.563, 0.3, 2.017], [3.379, 8.515, 10.358], [9.557, 9.574, 10.327], [9.247, 8.836, 5.695], [10.67, 5.719, 0.082], [8.694, 7.381, 0.844], [6.131, 4.983, 4.236], [9.042, 3.168, 8.408], [6.164, 4.733, 8.32], [2.414, 3.657, 10.398], [2.35, 1.487, 7.113], [8.986, 3.481, 11.145], [4.24, 9.164, 6.727], [5.126, 4.526, 10.723], [10.855, 1.248, 0.076], [7.014, 5.241, 1.442], [7.466, 8.361, 9.179], [5.163, 7.24, 8.838], [5.078, 0.326, 6.971], [2.53, 0.979, 10.108], [5.985, 2.373, 5.548], [7.993, 4.471, 5.866], [4.661, 10.095, 2.986], [6.118, 2.044, 10.887], [2.055, 7.536, 2.454], [1.822, 3.908, 7.681], [2.632, 6.987, 7.58], [0.196, 1.224, 8.862], [1.716, 10.526, 3.399], [6.524, 8.581, 4.489], [1.082, 2.155, 4.342], [11.172, 2.615, 6.382], [10.471, 5.174, 7.164], [8.768, 1.668, 6.07], [4.216, 11.16, 0.555]], "Ta": [[5.243, 5.231, 1.092], [5.301, 3.313, 4.033], [0.934, 9.058, 2.687], [9.476, 3.69, 6.62], [5.613, 3.169, 9.289], [8.992, 9.164, 0.918], [6.945, 1.079, 6.575], [1.024, 4.924, 10.827], [7.92, 7.669, 5.327], [6.019, 0.313, 0.229], [11.261, 9.347, 6.022], [3.412, 0.221, 2.93], [8.887, 5.362, 0.553], [6.887, 6.46, 8.712], [8.091, 4.458, 3.838], [10.538, 1.587, 4.794], [7.68, 10.166, 9.313], [1.9, 3.164, 5.787], [0.949, 5.916, 7.255], [10.782, 10.85, 9.398], [0.395, 1.905, 1.581], [2.764, 10.516, 10.582], [9.835, 2.399, 9.909], [3.721, 8.298, 8.241], [1.913, 2.463, 8.998]]}}, "structure_relaxed_by_dft": {"cubic_cell_side_angstrom": 11.224, "positions_angstrom": {"Nb": [[3.283, 11.015, 6.525], [3.221, 7.701, 0.925], [6.42, 10.063, 3.469]], "O": [[4.37, 1.592, 2.945], [3.987, 2.717, 8.545], [4.922, 7.07, 1.354], [2.001, 1.041, 1.583], [2.98, 10.079, 8.59], [2.502, 6.145, 0.248], [10.7, 9.312, 1.543], [0.138, 8.384, 4.221], [7.018, 2.846, 3.195], [6.701, 2.023, 8.196], [5.855, 10.747, 9.779], [1.0, 5.846, 9.121], [4.358, 4.032, 2.176], [7.788, 5.787, 10.142], [0.114, 7.494, 6.777], [9.34, 4.648, 2.24], [0.931, 10.149, 10.411], [10.62, 10.995, 5.184], [10.115, 1.304, 2.787], [9.019, 0.586, 9.557], [0.796, 3.743, 1.202], [1.649, 9.816, 6.269], [8.402, 6.388, 3.97], [8.046, 9.424, 2.626], [1.286, 4.964, 5.436], [9.557, 3.449, 4.426], [3.485, 0.077, 4.75], [7.574, 10.371, 0.192], [2.414, 9.546, 1.152], [0.198, 3.449, 9.669], [10.539, 9.89, 7.78], [7.57, 6.809, 7.018], [7.544, 10.662, 7.531], [6.735, 11.118, 4.881], [3.436, 3.312, 4.872], [6.502, 0.283, 2.117], [3.456, 8.515, 10.358], [9.475, 9.454, 10.268], [9.136, 8.774, 5.588], [10.651, 5.735, 0.038], [8.608, 7.311, 0.901], [5.964, 4.924, 4.078], [9.044, 3.058, 8.29], [6.175, 4.685, 8.182], [2.498, 3.672, 10.263], [2.288, 1.476, 6.929], [8.883, 3.508, 11.01], [4.271, 9.08, 6.668], [5.181, 4.614, 10.61], [10.792, 1.441, 0.207], [7.069, 5.08, 1.599], [7.295, 8.322, 9.216], [5.052, 7.115, 8.767], [4.991, 0.332, 7.03], [2.626, 0.995, 9.921], [5.852, 2.364, 5.523], [7.852, 4.476, 5.729], [4.604, 9.812, 2.849], [6.107, 2.148, 10.87], [2.124, 7.493, 2.482], [1.777, 3.872, 7.51], [2.593, 6.939, 7.372], [0.238, 1.206, 8.831], [1.624, 10.534, 3.405], [6.384, 8.403, 4.535], [0.897, 2.231, 3.992], [11.037, 2.547, 6.202], [10.352, 5.1, 7.079], [8.606, 1.631, 5.92], [4.196, 11.161, 0.629]], "Ta": [[5.294, 5.169, 1.134], [5.196, 3.209, 3.944], [0.954, 8.99, 2.697], [9.328, 3.653, 6.494], [5.586, 3.196, 9.205], [8.914, 9.097, 0.973], [6.756, 1.034, 6.56], [1.135, 4.917, 10.783], [7.848, 7.536, 5.286], [6.017, 0.421, 0.322], [11.119, 9.233, 5.983], [3.354, 0.088, 2.723], [8.897, 5.336, 0.554], [6.812, 6.425, 8.688], [7.974, 4.42, 3.677], [10.242, 1.507, 4.67], [7.597, 10.118, 9.302], [1.742, 3.133, 5.594], [0.931, 5.848, 7.185], [10.704, 10.736, 9.367], [0.428, 2.017, 1.786], [2.785, 10.467, 10.513], [9.825, 2.395, 9.87], [3.659, 8.228, 8.141], [1.929, 2.475, 8.874]]}}, "run_times": ["melt and quench on the learned potential PET-MAD-S 1.6 (with VASP's single points, to correct its pressure), 6 runs (98 atoms): 5,402 to 9,616 s each on 4 vCPUs (AMD EPYC, Intel Xeon).", "r²SCAN+rVV10 relaxation in VASP, 6 runs (98 atoms): 438 to 1,756 s each on 16 vCPUs (AMD EPYC, Intel Xeon).", "r²SCAN response to a field in VASP, 4 runs (98 atoms): 1,403 to 4,024 s each on 16 vCPUs (AMD EPYC, Intel Xeon).", "r²SCAN+rVV10 force constants in VASP, 4 runs (98 atoms): 582 to 849 s each on 16 vCPUs (AMD EPYC).", "r²SCAN+rVV10 elastic constants in VASP, 6 runs (98 atoms): 915 to 1,708 s each on 16 vCPUs (AMD EPYC, Intel Xeon).", "HSE06 levels in VASP, 4 runs (98 atoms): 262 to 431 s each on 16 vCPUs (AMD EPYC, Intel Xeon).", "r²SCAN optical spectrum in VASP, 4 runs (98 atoms): 595 to 1,477 s each on 16 vCPUs (AMD EPYC, Intel Xeon)."]}